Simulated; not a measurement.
{"formula": "SrCaPd4Sn2", "space_group": "P-6m2", "property": "relaxed structure and formation energy", "method": {"name": "r²SCAN", "program": "dft", "known_error": "On alloys and other crystals with few anions or none in our tests, it missed measured formation enthalpies by 0.05 eV per atom and volumes by 1.5% on average. Its competing phases and elements may have used any of our builds. Put on one zero, their energies agreed within 0.13 meV per atom in nine of ten, but about one magnetic run in fifty ended in another state."}, "notes": ["A learned potential took the relaxation's first steps, and DFT finished it. No distortion of lower symmetry was looked for, except any that an order of spins or orbitals brings, so the crystal may be unstable against one.", "The values with spin–orbit coupling rest on a further run, with no atom moved. All the others leave it out.", "The hull is built from a list of measured and predicted phases of these elements, in the same method. Most of those were relaxed by a learned potential and then loosely by DFT, which in a few left the potential's cell as it was.", "In our tests the cohesive energies of 22 transition metals missed by 0.4 eV per atom on average, and a compound carries its elements' errors in proportion.", "The states at the Fermi level are averaged over about 0.1 eV.", "A label such as Pd1 counts that element's sites, in the structure's order.", "Our list of phases has no other structure of this formula, so none was compared.", "r²SCAN puts grey tin, the reference for Sn, about 0.1 eV per atom too far below white tin, the metal (against the real difference in Mehl et al., arXiv:2010.07168). So a metal's formation energy can be about 0.1 eV too high for each Sn atom, as our fit to measured intermetallics also finds, with a wide scatter. That changes its energy above the hull only where elemental Sn is a competing phase."], "values": {"formation_energy_eV_per_atom": -0.736, "energy_above_hull_meV_per_atom": 20, "cohesive_energy_eV_per_atom": 4.09, "band_gap_eV": 0.0, "states_at_fermi_level_per_eV_per_atom": 0.5, "unenhanced_sommerfeld_coefficient_mJ_per_K2_per_mol_of_atoms": 1.19, "density_g_per_cm3": 7.36, "volume_Å3_per_atom": 22.3, "magnetic_order": "none", "formation_energy_with_spin_orbit_eV_per_atom": -0.732, "band_gap_with_spin_orbit_eV": 0.0, "states_at_fermi_level_with_spin_orbit_per_eV_per_atom": 0.5, "dimensions_of_bonding": 3, "is_polar": false, "nearest_neighbours_Å": {"Pd–Sn": 2.71, "Ca–Pd": 2.89, "Sr–Pd": 3.15}, "neighbours": {"Sr": "8 Pd (2 at 3.15 and 6 at 3.32 Å) and 6 Sn at 3.70 Å", "Ca": "8 Pd (2 at 2.89 and 6 at 3.17 Å) and 6 Sn at 3.52 Å", "Pd1": "3 Sn at 2.71 Å, 4 Pd (3 at 2.89 and 1 at 3.47 Å), 1 Sr at 3.15 Å and 3 Ca at 3.17 Å", "Pd2": "3 Sn at 2.71 Å, 1 Ca at 2.89 Å, 3 Pd at 2.89 Å and 3 Sr at 3.32 Å", "Sn": "6 Pd at 2.71 Å, 3 Ca at 3.52 Å and 3 Sr at 3.70 Å [distorted icosahedron]"}, "lowest_mixture_of_other_formulas": [{"formula": "CaPd2Sn", "space_group": "Pna2_1", "share_of_atoms": 0.5, "formation_energy_eV_per_atom": -0.767, "structure_is_by_analogy": true}, {"formula": "SrPd2Sn", "space_group": "Pnma", "share_of_atoms": 0.5, "formation_energy_eV_per_atom": -0.744, "structure_is_from": "Alexandria"}], "energy_above_that_mixture_meV_per_atom": 20}, "structure": {"cell": {"a": 4.592, "c": 9.77}, "sites": [["Sr", "1a", 0, 0, 0], ["Ca", "1d", "1/3", "2/3", 0.5], ["Pd", "2g", 0, 0, 0.3223], ["Pd", "2h", "1/3", "2/3", 0.2043], ["Sn", "2i", "2/3", "1/3", 0.2635]], "relaxed_in": "r²SCAN", "before_relaxation": {"source": "a calculated one from the Open Quantum Materials Database", "space_group": "P-6m2", "cell": {"a": 4.613, "c": 9.684}, "sites": [["Sr", "1a", 0, 0, 0], ["Ca", "1d", "1/3", "2/3", 0.5], ["Pd", "2g", 0, 0, 0.3287], ["Pd", "2h", "1/3", "2/3", 0.1986], ["Sn", "2i", "2/3", "1/3", 0.2647]]}}, "notes_on_the_results": {"notes": ["The formation energy is relative to fcc Sr (ferromagnetic in r²SCAN, unlike the real metal; the moments lower that metal by about 8 meV per Sr atom), fcc Ca, fcc Pd (ferromagnetic in r²SCAN, unlike the real metal; the moments lower that metal by about 10 meV per Pd atom) and grey Sn.", "No lower state came from starting with parallel spins."]}, "run_times": {"relaxation_and_ground_state": ["The learned potential PET-MAD, first guess at the structure, which DFT may not use (8 atoms): 12 s on 4 vCPUs (AMD EPYC).", "r²SCAN single point, 5 runs (8 atoms): from 11 s (256 k-points, light settings) to 21 s (256 k-points, spin-polarised, light settings) on 4 vCPUs (AMD EPYC), summing to 86 s.", "r²SCAN relaxation (8 atoms, 256 k-points, 5 steps): 21 s on 4 vCPUs (AMD EPYC).", "r²SCAN single point with band energies (8 atoms, 324 k-points, bands at 114 k-points): 40 s on 4 vCPUs (AMD EPYC).", "r²SCAN single point with density of states (8 atoms, 147 k-points, 1,176-point k-mesh for the density of states): 30 s on 4 vCPUs (AMD EPYC).", "r²SCAN+SOC single point with density of states (8 atoms, 147 k-points, 1,176-point k-mesh for the density of states): 25 s on 16 vCPUs (AMD EPYC).", "Together these used 19 vCPU-minutes."]}}